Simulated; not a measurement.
{"material": "amorphous Co₄₆Fe₂₉B₂₀Ta₅", "nominal_atomic_percent": {"B": 20.0, "Co": 46.0, "Fe": 29.0, "Ta": 5.0}, "how_its_cells_were_made": "The learned potential PET-OMat-S 1.0 cooled 4 melts of about 100 atoms (starting temperature 2500 to 3000 K) at 68 to 83 K/ps, with its pressure corrected to DFT's, to 45% of their starting temperature, and then to 300 K in a few ps. VASP, in r²SCAN at one k-point, with collinear spin from a ferromagnetic start, then relaxed each glass's atoms and volume at 0 K. So fast a quench leaves more disorder than a real glass has, and the composition may really crystallise or unmix.", "cell": "Number 3 of 4. One cell's values scatter about the glass's.", "atoms_in_the_cell": {"B": 20, "Co": 45, "Fe": 29, "Ta": 5}, "structure": {"method": "A learned potential's quench, relaxed in r²SCAN by VASP.", "cubic_cell_side_angstrom": 10.098, "positions_angstrom": {"B": [[7.6, 9.71, 4.71], [1.37, 1.6, 9.13], [4.51, 1.24, 0.88], [2.31, 0.52, 3.98], [3.97, 6.53, 8.28], [9.17, 7.54, 9.92], [7.03, 4.62, 4.63], [2.16, 10.09, 8.38], [0.55, 4.31, 8.34], [1.53, 3.3, 4.59], [5.24, 0.93, 6.02], [4.7, 8.14, 8.04], [9.69, 8.34, 3.11], [7.25, 5.71, 3.18], [1.85, 2.08, 3.35], [0.8, 9.17, 9.25], [6.13, 8.86, 3.81], [6.51, 2.98, 7.86], [3.35, 9.57, 2.8], [2.19, 7.15, 4.56]], "Co": [[6.57, 8.79, 8.2], [7.24, 0.6, 0.36], [8.75, 9.31, 8.84], [9.96, 0.78, 10.1], [3.29, 5.85, 0.12], [4.05, 9.91, 7.25], [5.7, 2.09, 9.56], [3.97, 7.71, 3.69], [7.48, 3.49, 0.08], [9.9, 8.83, 1.18], [8.48, 1.5, 3.94], [0.19, 3.34, 3.04], [5.2, 7.24, 9.98], [8.48, 0.99, 6.29], [1.19, 5.2, 4.59], [7.82, 6.03, 5.93], [6.16, 4.88, 1.64], [0.77, 1.52, 5.15], [5.76, 6.37, 4.57], [1.18, 7.29, 0.13], [3.46, 7.88, 1.42], [1.79, 5.78, 8.51], [9.09, 5.42, 3.95], [5.2, 3.74, 3.64], [9.64, 9.61, 4.66], [4.12, 9.84, 4.66], [6.06, 8.98, 5.87], [9.95, 3.15, 9.84], [7.67, 3.48, 3.15], [8.97, 4.64, 1.57], [3.7, 4.94, 7.13], [1.74, 2.25, 1.16], [8.79, 2.04, 1.53], [4.06, 7.52, 6.19], [8.22, 6.94, 8.16], [6.7, 2.54, 5.7], [1.99, 6.58, 6.45], [0.25, 0.21, 7.48], [2.65, 3.89, 2.91], [0.08, 7.31, 5.01], [6.4, 0.86, 7.61], [3.74, 1.48, 2.69], [8.02, 4.36, 7.94], [2.39, 3.47, 8.92], [4.57, 2.51, 7.39]], "Fe": [[1.46, 4.58, 0.79], [8.24, 1.81, 8.63], [2.82, 8.18, 8.8], [3.99, 3.37, 1.0], [6.11, 7.31, 2.27], [1.76, 3.89, 6.55], [6.01, 6.55, 7.39], [8.41, 8.58, 6.47], [5.29, 9.63, 1.99], [1.62, 8.75, 3.35], [2.26, 1.62, 7.15], [0.36, 7.67, 7.83], [9.14, 3.45, 5.35], [7.28, 8.39, 0.36], [4.89, 9.62, 9.68], [10.09, 2.6, 7.47], [9.91, 5.5, 6.78], [8.59, 6.92, 1.93], [6.19, 2.15, 1.91], [6.08, 0.99, 4.05], [5.67, 4.48, 6.19], [7.87, 9.64, 2.53], [3.55, 5.36, 4.78], [7.89, 7.68, 4.17], [9.65, 5.57, 9.6], [7.29, 6.02, 10.03], [0.35, 0.66, 2.64], [3.49, 1.45, 9.24], [4.07, 5.65, 2.32]], "Ta": [[3.66, 2.4, 5.07], [2.28, 9.93, 0.77], [1.24, 6.44, 2.47], [1.92, 9.2, 5.96], [5.24, 4.56, 9.07]]}}, "density": {"method": "The volume that VASP's r²SCAN gave after the learned potential's quench.", "known_error": "Against 31 measured amorphous metals it was 3% high on average, and its root-mean-square error in a change was 9%.", "g_per_cm3": 8.7}}